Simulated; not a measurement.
{"formula": "BiNiSe", "space_group": "P3m1", "property": "plasma frequency and Fermi velocity", "method": {"name": "r²SCAN+rVV10", "program": "The DFT code and BoltzTraP2 26.3.1", "known_error": "In our tests on 28 metals, its plasma frequencies missed the measured ones by 13% in the median and were mostly too high, most of all in the magnets Fe and FeSn, at 1.7 and 2.6 times the measured."}, "notes": ["BoltzTraP2 interpolated the bands from 372 irreducible k-points. The sums over the Fermi surface are at 300 K, without spin–orbit coupling. The plasma frequency is Drude's, unscreened. All electrons are taken to have one mean free path λ, which isn't calculated. Correlations that make electrons heavier are left out."], "structure": {"cell": {"a": 3.758, "c": 5.088}, "sites": [["Bi", "1a", 0, 0, 0], ["Ni", "1b", "1/3", "2/3", 0.2969], ["Se", "1c", "2/3", "1/3", 0.4909]], "relaxed_in": "r²SCAN+rVV10", "starting_structure": "a calculated one from the Alexandria database"}, "values": {"plasma_frequency_eV": 5.17, "rms_fermi_velocity_1e5_m_per_s": 7.09, "resistivity_times_mean_free_path_1e-16_ohm_m2": 13.8, "lowest_plasma_frequency_eV": 3.9, "highest_plasma_frequency_eV": 5.7, "resistivity_times_mean_free_path_along_best_axis_1e-16_ohm_m2": 11.2, "resistivity_times_mean_free_path_along_worst_axis_1e-16_ohm_m2": 25.2}, "ground_state": {"method": "r²SCAN+rVV10", "program": "dft", "energy_above_hull_meV_per_atom": 37, "magnetic_order": "none"}, "notes_on_the_results": {"notes": ["The plasma frequency is 5.70 eV in the ab plane and 3.90 along c, with a root mean square of 5.17. On their own k-mesh, these sums have 0.42 states per eV and atom at the Fermi level.", "The resistivity times λ is 11.2 × 10⁻¹⁶ Ω m² in the ab plane and 25.2 along c, with a harmonic mean of 13.8.", "The remaining notes are on the crystal's structure and ground state.", "The crystal lies 37 meV per atom above another structure of this formula, one from the Materials Project in space group P2_13."]}, "run_times": {"this_property": ["r²SCAN+rVV10 single point with band energies, 3 runs (3 atoms, 864 k-points): from 18 s (bands at 131 k-points) to 28 s (bands at 372 k-points) on 4 vCPUs (Intel Xeon), summing to 71 s.", "BoltzTraP2, band interpolation and Boltzmann transport, 2 runs (3 atoms, 4 bands): 8 s (131 irreducible k-points) and 12 s (372 irreducible k-points) on 4 vCPUs (Intel Xeon).", "Together these used 6.1 vCPU-minutes."]}}